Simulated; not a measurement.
{"formula": "Fe4Co8Al3Si", "space_group": "R-3m", "property": "magnetic moments under pressure", "method": {"name": "r²SCAN, from cells of slightly less and more volume with the shape and atoms relaxed, at 0 K", "program": "dft", "known_error": "In our tests of r²SCAN on three strongly magnetic metals, the net moment's fall with pressure was within 12% of the measured one in two of them, but three times too small in YFe₂, and in 29 crystals whose d ln m/d ln V was 1 or more, another meta-GGA found no magnetic order in half, and typically differed by a factor of two in the rest."}, "notes": ["The remaining notes are on the crystal's structure and ground state.", "r²SCAN can give a metal moments that are too large, or that the real one lacks, and can choose the wrong order."], "values": {"log_moment_slope_with_log_volume": 0.33, "hydrostatic_bulk_modulus_GPa": 212}, "structure": {"cell": {"a": 3.99, "c": 39.101}, "sites": [["Fe", "6c", 0, 0, 0.1248], ["Fe", "6c", 0, 0, 0.3752], ["Co", "6c", 0, 0, 0.0629], ["Co", "6c", 0, 0, 0.1863], ["Co", "6c", 0, 0, 0.3124], ["Co", "6c", 0, 0, 0.4393], ["Al", "3a", 0, 0, 0], ["Al", "6c", 0, 0, 0.2497], ["Si", "3b", 0, 0, 0.5]], "relaxed_in": "r²SCAN", "starting_structure": "a guess, made by putting other elements into another crystal's structure, and relaxing or resizing it with learned potentials"}, "ground_state": {"method": "r²SCAN", "program": "dft", "energy_above_hull_meV_per_atom": 0, "magnetic_order": "ferromagnetic"}, "notes_on_the_results": {"notes": ["With 2% less and more volume (steps of 0.02 in ln V), and the shape and atoms relaxed, in the same magnetic order, the pressure changes by +4.43 and −4.04 GPa, which is a bulk modulus of 212 GPa. Each 1% of volume changes a by 0.33% and c by 0.34%.", "The integral of the spin density's size, which is 1.56 μB per atom, changes by −0.65% when squeezed and by +0.66% when stretched, so d ln m/d ln V is 0.33. The net moment changes by 0.000 and +0.002 μB per formula unit."]}, "run_times": {"this_property": ["r²SCAN relaxation in a fixed cell, 5 runs (16 atoms, 675 k-points, spin-polarised): from 44 s (2 steps) to 86 s (3 steps) on 16 vCPUs (Intel Xeon), summing to 5.3 min."]}}